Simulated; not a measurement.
{"formula": "BaAuGeTe3", "space_group": "P2_1/m", "property": "electric field gradients and quadrupole couplings", "method": {"name": "r²SCAN+rVV10", "program": "dft", "known_error": "These runs use's own PAW data, which differ from the ground state's."}, "notes": ["The gradients are for atoms at rest. Vzz is the tensor's principal value of largest size. A coupling is the size of eQVzz/h, for the isotope's tabulated quadrupole moment Q (Stone, IAEA, INDC(NDS)-0833, 2021). A site's number counts its element's sites in the structure's order.", "Spin–orbit coupling is left out, which can move the gradients at and beside Au and Te. In our tests it moved some heavy elements' by next to nothing, and Bi's in Bi₂Se₃ by over half."], "caution": "Some of these results are doubtful; see the notes after them.", "values": {"sites": {"Ba": {"Vzz_1e21_V_per_m2": -3.7, "asymmetry": 0.55, "isotope": "137Ba", "quadrupole_coupling_size_MHz": 21.1, "highest_NQR_line_MHz": 11.1}, "Au": {"Vzz_1e21_V_per_m2": -9.03, "asymmetry": 0.88, "Vzz_axis": "along b", "isotope": "197Au", "quadrupole_coupling_size_MHz": 119, "highest_NQR_line_MHz": 67.0}, "Ge": {"Vzz_1e21_V_per_m2": -4.19, "asymmetry": 0.21, "isotope": "73Ge", "quadrupole_coupling_size_MHz": 19.9, "highest_NQR_line_MHz": 3.3}, "Te1": {"Vzz_1e21_V_per_m2": 7.61, "asymmetry": 0.68}, "Te2": {"Vzz_1e21_V_per_m2": 15.7, "asymmetry": 0.5}, "Te3": {"Vzz_1e21_V_per_m2": -31.1, "asymmetry": 0.01}}}, "structure": {"cell": {"a": 9.034, "b": 4.361, "c": 9.756, "beta": 104.17}, "sites": [["Ba", "2e", 0.1801, 0.25, 0.249], ["Au", "2e", 0.0763, 0.25, 0.5744], ["Ge", "2e", 0.6572, 0.25, 0.1272], ["Te", "2e", 0.1239, 0.25, 0.8774], ["Te", "2e", 0.5521, 0.25, 0.8344], ["Te", "2e", 0.7447, 0.25, 0.4478]], "relaxed_in": "r²SCAN+rVV10", "starting_structure": "a calculated one from the Alexandria database"}, "ground_state": {"method": "r²SCAN+rVV10", "program": "dft", "energy_above_hull_meV_per_atom": 138, "magnetic_order": "none"}, "notes_on_the_results": {"notes": ["By Löwdin's projections in the DFT code, Au's d orbitals hold 9.70 electrons, and dxy + dx²−y² − (dxz + dyz)/2 − dz² is +0.02, with z along the axis of Vzz. These counts move charge from anions to cations, so they compare only between sites with like neighbours, and to about 0.03 electron. A positive imbalance makes Vzz more positive, but uneven p orbitals, which aren't counted, often outweigh it.", "The gradient at Au is less sure than the known error says. Those of linear gold(I) were 11 to 38% too small, and those of square-planar gold(III) up to 1.9 mm/s off, most of all where the measured one is near zero.", "At Ba, Ge, Te1, Te2 and Te3, a coarser mesh of k-points may change the gradient by up to a quarter, or by 0.04 × 10²¹ V/m² where it is small.", "Where the asymmetry is near 1, Vzz's sign and axis say little."]}, "run_times": {"this_property": ["r²SCAN+rVV10 single point with electric field gradients (12 atoms, 540 k-points): 29 s on 16 vCPUs (Intel Xeon).", "r²SCAN+rVV10 single point with electric field gradients on a coarser k-mesh as a check (12 atoms, 240 k-points): 53 s on 4 vCPUs (Intel Xeon).", "r²SCAN+rVV10 single point (12 atoms, 240 k-points): 47 s on 16 vCPUs (Intel Xeon).", "Together these used 24 vCPU-minutes."]}}